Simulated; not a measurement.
{"formula": "NaPuF4", "space_group": "P4/mmm", "property": "relaxed structure and formation energy", "method": {"name": "r²SCAN+U (U = 1 eV on Pu)", "program": "dft", "known_error": "On 18 oxides and halides of Np and Pu in our tests, each left out of the fit of its elements' energies, it missed measured formation enthalpies by 0.04 eV per atom on average, but, partly against estimated enthalpies, it put some halides 0.05 to 0.27 too low."}, "notes": ["A learned potential took the relaxation's first steps, and DFT finished it. No distortion of lower symmetry was looked for, except any that an order of spins or orbitals brings, so the crystal may be unstable against one.", "The values with spin–orbit coupling rest on a further run, with no atom moved and the spins started along c. All the others leave it out.", "The hull is built from a list of measured and predicted phases of these elements, in the same method. Most of those were relaxed by a learned potential and then loosely by DFT, which in a few left the potential's cell as it was.", "The energies of the metals with a U, and of O₂, F₂ and Cl₂, each have a shift that is fitted to measured formation enthalpies.", "The density takes Pu's mass number as 244.", "The formation energy is relative to bcc Na, Pu's fitted energy and F₂'s fitted energy.", "The moments on plutonium are the spins alone, without the orbital moment, which opposes the spin and is usually as large or larger. The real moments on plutonium, and their order, may be quite different, or they may vanish. With five 5f electrons plutonium's real moment is about 1 μB at most, and with six it is zero, so a larger spin here doesn't mean a larger real moment.", "Plutonium has no stable isotope, so this crystal is radioactive.", "Its gap is called direct or indirect in the zone of the magnetic cell, which is twice as large as the crystal's primitive cell and folds its bands.", "The formation energy isn't corrected for spin–orbit coupling.", "In our tests on NpO₂ and PuO₂, the gap in r²SCAN+U was 0.9 to 1.4 eV too narrow (against the measured gaps in McCleskey et al., J. Appl. Phys. 113, 013515, 2013).", "With spin–orbit coupling a gap in r²SCAN+U is usually too narrow, so it needn't be nearer the real one than the gap without.", "r²SCAN+U can choose the wrong magnetic order, or give one to a crystal that really has none."], "caution": "Some of these results are doubtful; see the notes after them.", "values": {"formation_energy_eV_per_atom": -3.8, "energy_above_hull_meV_per_atom": 7, "band_gap_eV": 1.99, "gap_is_direct": false, "least_direct_gap_eV": 2.01, "density_g_per_cm3": 6.58, "volume_Å3_per_atom": 14.43, "magnetic_order": "antiferromagnetic", "kind_of_order_is_decided_in_this_method": true, "net_moment_μB_per_formula_unit": 0.0, "band_gap_with_spin_orbit_eV": 1.83, "dimensions_of_bonding": 3, "is_polar": false, "nearest_neighbours_Å": {"Pu–F": 2.39, "Na–F": 2.44}, "neighbours": {"Na": "8 F at 2.44 Å [NaF₈ cube]", "Pu": "8 F at 2.39 Å [PuF₈ cube]", "F": "2 Pu at 2.39 Å and 2 Na at 2.44 Å"}, "shortest_distances_of_other_pairs_Å": {"Na–Pu": 3.94, "Na–Na": 3.95, "Pu–Pu": 3.95}, "lowest_mixture_of_other_formulas": [{"formula": "PuF3", "space_group": "P6_3cm", "share_of_atoms": 0.667, "formation_energy_eV_per_atom": -4.229, "structure_is_by_analogy": true}, {"formula": "NaF", "space_group": "Fm-3m", "share_of_atoms": 0.333, "formation_energy_eV_per_atom": -2.962, "structure_is_from": "the Materials Project"}], "energy_above_that_mixture_meV_per_atom": 7}, "structure": {"cell": {"a": 3.952, "c": 5.541}, "sites": [["Na", "1a", 0, 0, 0], ["Pu", "1d", 0.5, 0.5, 0.5], ["F", "4i", 0, 0.5, 0.259]], "relaxed_in": "r²SCAN+U (U = 1 eV on Pu)", "before_relaxation": {"source": "a calculated one from the Alexandria database", "space_group": "P4/mmm", "cell": {"a": 3.967, "c": 5.648}, "sites": [["Na", "1a", 0, 0, 0], ["Pu", "1d", 0.5, 0.5, 0.5], ["F", "4i", 0, 0.5, 0.2621]]}}, "notes_on_the_results": {"notes": ["Through its 8 F, Na shares edges with 4 Na and 8 Pu. Through its 8 F, Pu shares edges with 8 Na and 4 Pu.", "Another structure of this formula, one from Alexandria in space group I4_1/amd, is level with the crystal, and has nearly the same volume.", "An order of the f orbitals strains the crystal by up to 1.0% and shifts atoms by up to 0.05 Å, which is averaged out in the structure that is given. Before that averaging, Pu has 8 F (2 at 2.35, 4 at 2.39 and 2 at 2.41 Å).", "Occupations of the f shells' natural orbitals, out of 1 for each spin, with U = 1 eV on Pu: Pu, majority 0.99 × 5, 0.07, 0.03 and minority 0.05, 0.02 × 6. These 5f orbitals are found without spin–orbit coupling, which would mix them, so the real states are combinations of them.", "The electrons with a U may settle in several states, and this is the lowest that a search found in this cell. The orbitals with a U have less symmetry than the starting structure, and the atoms were free to follow."]}, "run_times": {"relaxation_and_ground_state": ["The learned potential PET-OMat, first guess at the structure, which DFT may not use (6 atoms): 7 s on 4 vCPUs (Intel Xeon).", "r²SCAN+U single point, 22 runs (spin-polarised): from 14 s (12 atoms, 32 k-points, light settings) to 53 s (6 atoms, 96 k-points) on 4 vCPUs (Intel Xeon), summing to 9.0 min.", "r²SCAN+U search for the lowest filling of the orbitals, 3 runs (spin-polarised, light settings): from 13 s (12 atoms, 16 k-points) to 1.9 min (6 atoms, 32 k-points) on 4 vCPUs (Intel Xeon), summing to 2.5 min.", "r²SCAN+U relaxation, 3 runs (6 atoms, 96 k-points, spin-polarised): from 1.9 min (7 steps) to 2.5 min (9 steps) on 4 vCPUs (Intel Xeon), summing to 6.4 min.", "r²SCAN+U relaxation, 3 runs (spin-polarised): from 42 s (6 atoms, 420 k-points, 2 steps) to 2.1 min (12 atoms, 240 k-points, 4 steps) on 16 vCPUs (Intel Xeon), summing to 4.2 min.", "r²SCAN+U single point with band energies, 2 runs (12 atoms, 240 k-points, spin-polarised): 24 s (bands at 90 k-points) and 48 s (bands at 36 k-points) on 16 vCPUs.", "r²SCAN+U single point with band energies (12 atoms, 32 k-points, bands at 13 k-points, spin-polarised): 59 s on 4 vCPUs (Intel Xeon).", "r²SCAN+U+SOC single point with band energies, 2 runs (12 atoms, 32 k-points): 42 s (bands at 13 k-points) and 4.2 min (with a search for the band edges over many further k-points) on 16 vCPUs.", "Together these used 4.0 vCPU-hours."]}}